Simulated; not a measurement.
{"formula": "Hg3In4Cl4", "space_group": "Amm2", "property": "relaxed structure and formation energy", "method": {"name": "r²SCAN+rVV10", "program": "our DFT code"}, "notes": ["The values with spin–orbit coupling rest on a further run, with no atom moved. All the others leave it out. In our tests on six compounds, our DFT code and VASP differed by 0.01 eV per atom on average in the coupling's effect on the formation energy.", "The hull is built from a list of measured and predicted phases of these elements, in the same method. Most of those were relaxed by a learned potential and then loosely by DFT, which in a few left the potential's cell as it was.", "A label such as Hg1 counts that element's sites, in the structure's order.", "The formation energy is relative to solid Hg, fcc In and Cl₂ molecules.", "Our list of phases has no other structure of this formula, so none was compared.", "With spin–orbit coupling a gap in r²SCAN+rVV10 is usually too narrow, so it needn't be nearer the real one than the gap without."], "caution": "Some of these results are doubtful; see the notes after them.", "structure": {"cell": {"a": 10.042, "b": 4.947, "c": 12.344}, "sites": [["Hg", "2a", 0, 0, 0], ["Hg", "4c", 0.3251, 0, 0.0819], ["In", "2a", 0, 0, 0.668], ["In", "2b", 0.5, 0, 0.6817], ["In", "4c", 0.2378, 0, 0.4289], ["Cl", "2a", 0, 0, 0.289], ["Cl", "2b", 0.5, 0, 0.3378], ["Cl", "4c", 0.249, 0, 0.7946]], "relaxed_in": "r²SCAN+rVV10", "before_relaxation": {"source": "a calculated one from the Alexandria database", "space_group": "Amm2", "cell": {"a": 11.273, "b": 4.678, "c": 13.819}, "sites": [["Hg", "2a", 0, 0, 0], ["Hg", "4c", 0.3482, 0, 0.0573], ["In", "2a", 0, 0, 0.677], ["In", "2b", 0.5, 0, 0.6985], ["In", "4c", 0.2402, 0, 0.4004], ["Cl", "2a", 0, 0, 0.2994], ["Cl", "2b", 0.5, 0, 0.331], ["Cl", "4c", 0.2462, 0, 0.7712]]}}, "values": {"formation_energy_eV_per_atom": -0.685, "energy_above_hull_meV_per_atom": 55, "cohesive_energy_eV_per_atom": 2.33, "band_gap_eV": 0.84, "gap_is_direct": false, "least_direct_gap_eV": 0.97, "density_g_per_cm3": 6.51, "volume_Å3_per_atom": 27.88, "magnetic_order": "none", "formation_energy_with_spin_orbit_eV_per_atom": -0.665, "band_gap_with_spin_orbit_eV": 0.73, "least_direct_gap_with_spin_orbit_eV": 0.87, "dimensions_of_bonding": 3, "is_polar": true, "nearest_neighbours_Å": {"In–Cl": 2.86, "Hg–In": 3.23}, "neighbours": {"Hg1": "6 In (2 at 3.23 and 4 at 3.55 Å) and 2 Hg at 3.42 Å", "Hg2": "4 In (2 at 3.23 and 2 at 3.27 Å) and 2 Hg at 3.42 and 3.51 Å", "In1": "4 Cl (2 at 2.89 and 2 at 2.95 Å) and 2 Hg at 3.23 Å [InCl₄, all to one side, with angles of 74, 116 and 118°]", "In2": "4 Cl (2 at 2.88 and 2 at 3.14 Å) and 4 Hg at 3.27 Å", "In3": "4 Cl (1 at 2.86, 1 at 2.95 and 2 at 2.98 Å) and 4 Hg (2 at 3.23 and 2 at 3.55 Å)", "Cl1": "4 In (2 at 2.89 and 2 at 2.95 Å)", "Cl2": "4 In (2 at 2.86 and 2 at 3.14 Å)", "Cl3": "4 In (1 at 2.88, 1 at 2.95 and 2 at 2.98 Å)"}, "shortest_distances_of_other_pairs_Å": {"In–In": 3.8}, "lowest_mixture_of_other_formulas": [{"formula": "In7Cl9", "space_group": "Pa-3", "share_of_atoms": 0.646, "formation_energy_eV_per_atom": -1.137, "structure_is_from": "the Materials Project"}, {"formula": "Hg15In", "space_group": "P4/mmm", "share_of_atoms": 0.219, "formation_energy_eV_per_atom": -0.006, "structure_is_by_analogy": true}, {"formula": "HgIn", "space_group": "R-3m", "share_of_atoms": 0.134, "formation_energy_eV_per_atom": -0.027, "structure_is_from": "the Materials Project"}], "energy_above_that_mixture_meV_per_atom": 55}, "notes_on_the_results": {"notes": ["DFT reaches this structure both by itself and after a learned potential has taken the relaxation's first steps. No distortion of lower symmetry was looked for, except any that an order of spins or orbitals brings, so the crystal may be unstable against one.", "Through its 4 Cl, each In shares edges with 4 In, and corners with 4 In (In–Cl–In 104 to 134°). That count leaves out Hg.", "No moments survive from a start with parallel spins.", "The band gap is indirect, from a point near k = (0.19, 0, 0) to a point near k = (0.5, 0.44, 0). The least direct gap lies at Γ. Here k is in the reciprocal axes of the conventional cell.", "At its size, the gap in r²SCAN+rVV10 is typically 20 to 40% too narrow, by our tests, and can be under half the real one."], "on_the_method": {"known_error": "On compounds with a large volume per atom in our tests, it missed measured formation enthalpies by 0.06 eV per atom and volumes by 1.7% on average. Its competing phases and elements may have used any of our builds. Put on one zero, their energies agreed within 0.13 meV per atom in nine of ten, but about one magnetic run in fifty ended in another state."}}, "run_times": {"relaxation_and_ground_state": ["The learned potential PET-MAD, first guess at the structure, which DFT may not use (11 atoms): 10 s on 4 vCPUs (AMD EPYC).", "Our DFT code, r²SCAN+rVV10 single point, 3 runs (11 atoms): from 19 s (48 k-points) to 41 s (45 k-points, spin-polarised) on 4 vCPUs (Intel Xeon), summing to 83 s.", "Our DFT code, r²SCAN+rVV10 relaxation, 2 runs (11 atoms): 14 s (45 k-points, 10 steps) and 25 s (144 k-points, 4 steps) on 16 vCPUs (Intel Xeon).", "Our DFT code, r²SCAN+rVV10 relaxation, 2 runs (11 atoms, 24 k-points): 21 s (3 steps) and 45 s (8 steps) on 4 vCPUs (Intel Xeon).", "Our DFT code, r²SCAN+rVV10 single point with band energies (11 atoms, 80 k-points, bands at 100 k-points): 22 s on 16 vCPUs (Intel Xeon).", "Our DFT code, r²SCAN+rVV10 single point with band energies (11 atoms, 80 k-points, bands at 18 k-points): 35 s on 4 vCPUs (Intel Xeon).", "Our DFT code, r²SCAN+rVV10+SOC single point with band energies, 2 runs (11 atoms, 48 k-points): 10 s (bands at 12 k-points) and 11 s (with a search for the band edges over many further k-points) on 16 vCPUs (AMD EPYC).", "Together these used 35 vCPU-minutes."]}}